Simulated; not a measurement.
{"formula": "Cs2AgU2S6", "space_group": "C2/m", "property": "electric field gradients and quadrupole couplings", "method": {"name": "r²SCAN+rVV10", "program": "dft", "known_error": "In our tests on 74 crystals, none a known magnet or with a U, 83 quadrupole couplings lay typically 10% from the measured ones, but small ones can be far off, and in four salts with nearly degenerate d orbitals Fe's Mössbauer splittings were mostly 1.6 to 3 times too large."}, "notes": ["The gradients are for atoms at rest. Vzz is the tensor's principal value of largest size. A coupling is the size of eQVzz/h, for the isotope's tabulated quadrupole moment Q (Stone, IAEA, INDC(NDS)-0833, 2021). A site's number counts its element's sites in the structure's order.", "Spin–orbit coupling is left out, which can move the gradients at and beside U. In our tests it moved some heavy elements' by next to nothing, and Bi's in Bi₂Se₃ by over half.", "The remaining notes are on the crystal's structure and ground state.", "A partly filled 5f shell has several states in r²SCAN, and a calculation can end in one that is up to 0.1 eV per atom above the lowest, with another gap and another ranking of the magnetic orders.", "The ground state's moments on uranium are the spins alone, without the orbital moments that spin–orbit coupling brings. The real moments on uranium, and their order, may be quite different, or they may vanish.", "r²SCAN puts the filled 5f levels of uranium too high and the empty ones too low, so the real gap may be much wider than r²SCAN's.", "With spin–orbit coupling a gap in r²SCAN+rVV10 is usually too narrow, so it needn't be nearer the real one than the gap without.", "r²SCAN+rVV10 can choose the wrong magnetic order, or give one to a crystal that really has none."], "caution": "The crystal's structure or ground state is in some doubt; see the notes after the results.", "values": {"sites": {"Cs": {"Vzz_1e21_V_per_m2": -13.8, "asymmetry": 0.22, "isotope": "133Cs", "quadrupole_coupling_size_MHz": 1.15, "highest_NQR_line_MHz": 0.245}, "Ag": {"Vzz_1e21_V_per_m2": 2.83, "asymmetry": 0.19}, "U": {"Vzz_1e21_V_per_m2": null}, "S1": {"Vzz_1e21_V_per_m2": 2.49, "asymmetry": 0.24, "Vzz_axis": "towards a neighbouring Ag", "isotope": "33S", "quadrupole_coupling_size_MHz": 4.19, "highest_NQR_line_MHz": 2.11}, "S2": {"Vzz_1e21_V_per_m2": 2.26, "asymmetry": 0.33, "Vzz_axis": "towards a neighbouring Ag", "isotope": "33S", "quadrupole_coupling_size_MHz": 3.79, "highest_NQR_line_MHz": 1.93}}}, "structure": {"cell": {"a": 6.848, "b": 11.991, "c": 8.403, "beta": 104.14}, "sites": [["Cs", "4g", 0, 0.1579, 0], ["Ag", "2c", 0, 0, 0.5], ["U", "4h", 0, 0.3344, 0.5], ["S", "4i", 0.2994, 0, 0.3192], ["S", "8j", 0.2317, 0.1791, 0.6801]], "relaxed_in": "r²SCAN+rVV10", "starting_structure": "a calculated one from the Alexandria database"}, "ground_state": {"method": "r²SCAN+rVV10", "program": "dft", "energy_above_hull_meV_per_atom": 43, "magnetic_order": "ferromagnetic", "kind_of_order_is_decided_in_this_method": false}, "notes_on_the_results": {"notes": ["In 10²¹ V/m², Vzz comes out as +9.03 (asymmetry 0.12) at U. That isn't given as a value, since the f shell may be partly filled, and this calculation can't be relied on for which of its orbitals are filled.", "By Löwdin's projections, S1's p orbital along the axis of Vzz holds 1.56 electrons, and the two across it 1.50 each on average; S2's p orbital along the axis of Vzz holds 1.54 electrons, and the two across it 1.50 each on average. These counts move charge from anions to cations, so they compare only between sites with like neighbours, and to about 0.03 electron. In our tests an imbalance of under 0.2 electron followed the gradient poorly.", "The gradients are those of the magnetic state, whose order, uneven filling of the orbitals or slight distortion can give a site a gradient or an asymmetry that the structure's symmetry forbids. Where it makes a site's atoms differ, the largest is given. Vzz runs from +2.06 to +2.26 at S2. An NQR line leaves out the hyperfine field of that order, which would split it.", "The remaining notes are on the crystal's structure and ground state.", "The magnetic order is undecided, since an order that lay near or below parallel spins in rougher runs has no final run on this structure.", "A distortion to a lower symmetry shifts atoms by up to 0.01 Å, which is averaged out in the structure that is given."]}, "run_times": {"this_property": ["r²SCAN+rVV10 single point with electric field gradients (22 atoms, 192 k-points, spin-polarised): 14 min on 16 vCPUs (Intel Xeon).", "r²SCAN+rVV10 single point (22 atoms, 192 k-points, spin-polarised): 13 min on 16 vCPUs (Intel Xeon).", "Together these used 7.3 vCPU-hours."]}}